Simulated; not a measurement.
{"formula": "MnGaSe3", "space_group": "Cmc2_1", "property": "orbital make-up of the electronic states", "method": {"name": "r²SCAN+rVV10, with Löwdin's projections of the states", "program": "our DFT code", "known_error": "In our tests on 61 crystals, our DFT code and VASP agreed within 0.05 eV on a centre and 1 point on a share nine times in ten, but another choice of orbitals often changes a share by 10 to 60% of itself, and typically moves a centre by 0.1 eV, or by 0.3 for an early metal's d and 0.7 for a metal's p."}, "notes": ["Our DFT code projects the states on free atoms' orbitals, made orthogonal by Löwdin's method, and our own script averages over energy, so counts and shares are approximate.", "A shell's centre is the mean energy of the middle 80% of its filled states, over all its element's atoms, and its marks are the means around their 10% and 90% points. Its count includes its share of the bonds, so a formally empty shell has one too.", "Energies are from the Fermi level, and states are counted down to −12 eV, or −17 for Ga 4s, Ga 4p and Se 4p. A shell may have gaps between its marks, so its centre is a mean and needn't be a level. Weight in a distant band can pull a mark far out, and the centre too.", "Densities of states are of both spins, and are converged to about 5%, except beside narrow peaks and in dips. Those at the Fermi level are averaged over about 0.1 eV, so beside a steep edge they take in its tail.", "The rest of the states lies in shells that aren't named, such as most elements' outer s, or in no orbital, as between the atoms. Most metals' empty p shells aren't projected on, so their neighbours' counts and shares take in part of that weight.", "These states are calculated without spin–orbit coupling, which would split Se 4p.", "The remaining notes are on the crystal's structure and ground state.", "Without a U, r²SCAN+rVV10 can turn an insulating sulfide or selenide with moments into a metal, as r²SCAN did GaV₄S₈ in our tests, though most such metals had no gap in HSE06 either.", "r²SCAN+rVV10 can give a metal moments that are too large, or that the real one lacks, and can choose the wrong order."], "values": {"filled_shells": {"Mn 3d": {"electrons_per_atom": 5.3, "centre_eV": -3.66, "lower_mark_eV": -4.8, "upper_mark_eV": -1.9}, "Ga 4s": {"electrons_per_atom": 1.0, "centre_eV": -7.81, "lower_mark_eV": -14.1, "upper_mark_eV": -4.5}, "Ga 4p": {"electrons_per_atom": 1.8, "centre_eV": null, "lower_mark_eV": null, "upper_mark_eV": -2.1}, "Se 4p": {"electrons_per_atom": 4.6, "centre_eV": -3.12, "lower_mark_eV": -5.8, "upper_mark_eV": -1.2}}, "states_at_the_fermi_level_per_eV_per_atom": 0.25, "mean_states_per_eV_per_atom_in_ranges_from_the_fermi_level": {"−1.5 to 0 eV": 0.32, "−0.3 to 0 eV": 0.13, "0 to 0.3 eV": 0.32, "0 to 1.5 eV": 0.27}, "shares_at_the_fermi_level_percent": {"Se 4p": 70, "Mn 3d": 24, "Ga 4p": 2, "Ga 4s": 1, "the rest": 3}, "states_at_the_fermi_level_per_eV_per_atom_of_its_element": {"Mn 3d": 0.3, "Ga 4s": 0.007, "Ga 4p": 0.03, "Se 4p": 0.29}}, "structure": {"cell": {"a": 3.783, "b": 19.388, "c": 6.225}, "sites": [["Mn", "4a", 0, 0.1688, 0], ["Ga", "4a", 0, 0.3809, 0.0689], ["Se", "4a", 0, 0.0625, 0.7319], ["Se", "4a", 0, 0.2724, 0.2723], ["Se", "4a", 0, 0.3931, 0.6911]], "relaxed_in": "r²SCAN+rVV10", "starting_structure": "a calculated one from the Alexandria database"}, "ground_state": {"method": "r²SCAN+rVV10", "program": "our DFT code", "energy_above_hull_meV_per_atom": 26, "magnetic_order": "ferromagnetic"}, "notes_on_the_results": {"notes": ["Part of Ga 4p lies far down, among the s bands, which pull its lower mark down to −13.6 eV, and can pull its centre too, which comes out at −6.52 eV, so neither is given as a value.", "Within 1.5 eV of the Fermi level the density of states, per eV and atom and averaged over about 0.1 eV, is highest (0.65) at the lower end of that range. Within 1.5 eV of the Fermi level it is lowest (0.005) at +0.75 eV."]}, "run_times": {"this_property": ["Our DFT code, r²SCAN+rVV10 single point with density of states (10 atoms, 600 k-points, 3,564-point k-mesh for the density of states, spin-polarised): 4.2 min on 16 vCPUs (AMD EPYC)."]}}